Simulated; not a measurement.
{"formula": "CaGe2F6", "space_group": "C2/c", "property": "effective masses", "method": {"name": "r²SCAN without spin–orbit coupling or phonons, as the bare bands' conductivity masses, averaged over each edge's carriers at 300 K", "program": "The DFT code and BoltzTraP2 26.3.1", "known_error": "In our tests against HSE06 with spin–orbit coupling, r²SCAN's mean masses were 8% off for the electrons of 12 semiconductors and 13% off for the holes of nine, which were mostly too light."}, "notes": ["A carrier's mass is the harmonic mean over directions.", "The distance to the next band is the least at one k-point, among the states within 0.1 eV of the edge.", "Coordinates of k are in the reciprocal axes of the conventional cell.", "The remaining notes are on the crystal's structure and ground state.", "The gap of a halide in r²SCAN is typically 25 to 35% too narrow, by our tests."], "caution": "The crystal's structure or ground state is in some doubt; see the notes after the results.", "structure": {"cell": {"a": 11.062, "b": 8.427, "c": 8.383, "beta": 113.55}, "sites": [["Ca", "4e", 0, 0.236, 0.25], ["Ge", "8f", 0.3259, 0.3306, 0.232], ["F", "8f", 0.1204, -0.0384, 0.7029], ["F", "8f", 0.1589, 0.3834, 0.2176], ["F", "8f", 0.1229, 0.2279, 0.5378]], "relaxed_in": "r²SCAN", "starting_structure": "a calculated one from the Alexandria database"}, "values": {"electron_mass_mₑ": 1.9, "electron_masses_by_direction_mₑ": {"at 11° from a": 1.1, "at 11° from the normal to the ab plane": 2.5, "along b": 3.9}, "electron_density_of_states_mass_mₑ": 4.7, "effective_density_of_conduction_states_at_300_K_per_cm3": 2.6e+20, "conduction_bottom_at": "near k = (0.91, 0.16, −0.45)", "distance_to_the_next_conduction_band_eV": 0.0, "hole_mass_mₑ": 2.5, "hole_masses_by_direction_mₑ": {"at 9° from [101]": 1.2, "at 8° from [10−1]": 3.7, "along b": 15}, "hole_density_of_states_mass_mₑ": 3.9, "effective_density_of_valence_states_at_300_K_per_cm3": 1.9e+20, "valence_top_at": "Γ", "distance_to_the_next_valence_band_eV": 0.38}, "ground_state": {"method": "r²SCAN", "program": "dft", "energy_above_hull_meV_per_atom": 62, "magnetic_order": "none"}, "notes_on_the_results": {"notes": ["The remaining notes are on the crystal's structure and ground state.", "The crystal's relaxation moved far from the starting structure.", "Another structure of this formula, one built by analogy in space group P-1, lies 27 meV per atom below the crystal."]}, "run_times": {"this_property": ["r²SCAN single point with band energies, 6 runs (18 atoms, 36 k-points): from 9 s (bands at 46 k-points) to 25 s (bands at 320 k-points) on 16 vCPUs (AMD EPYC), summing to 95 s.", "r²SCAN single point with band energies (18 atoms, 36 k-points, bands at 1 k-point): 11 s on 4 vCPUs (AMD EPYC).", "BoltzTraP2, band interpolation and Boltzmann transport (18 atoms, 5 bands, 680 irreducible k-points): 19 s on 4 vCPUs (AMD EPYC).", "Together these used 27 vCPU-minutes."]}}